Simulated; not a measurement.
{"formula": "FeTiMoO6", "space_group": "P4_2nm", "property": "Bader charges", "method": {"name": "r²SCAN+U (U = 2.5 eV on Fe, 1.4 eV on Ti and 2.7 eV on Mo), with Bader's analysis of the density", "program": "our DFT code", "known_error": "In our tests on over 100 crystals, our DFT code's and VASP's mean charges of an element differed by 0.01 e in the median, and by about 0.3 e at most, in perchlorates, where our DFT code's match a calculation with all the electrons."}, "notes": ["A Bader charge is not an oxidation state: in a salt it's usually smaller, and in an alloy it also counts how the atoms share the space.", "Our own script averages the atoms' charges, and gives any maximum of the density on a bond between two like atoms of a non-metal or metalloid to those atoms.", "The remaining notes are on the crystal's structure and ground state.", "In our tests on oxides, the gap in r²SCAN with a U missed measured ones by 0.5 eV on average, and was about as often too wide as too narrow.", "r²SCAN+U can choose the wrong magnetic order, or give one to a crystal that really has none."], "values": {"mean_charges_e": {"Fe": 1.6, "Ti": 2.41, "Mo": 2.92, "O": -1.16}, "mean_basin_volumes_Å3": {"Fe": 9.0, "Ti": 6.8, "Mo": 8.4, "O": 12.3}}, "structure": {"cell": {"a": 4.687, "c": 8.9}, "sites": [["Fe", "2a", 0, 0, 0], ["Ti", "2a", 0, 0, 0.3346], ["Mo", "2a", 0, 0, 0.6735], ["O", "4c", 0.1877, 0.1877, 0.5037], ["O", "4c", 0.2077, 0.2077, 0.8184], ["O", "4c", 0.211, 0.211, 0.1786]], "relaxed_in": "r²SCAN+U (U = 2.5 eV on Fe, 1.4 eV on Ti and 2.7 eV on Mo)", "starting_structure": "a calculated one from the Alexandria database"}, "ground_state": {"method": "r²SCAN+U", "program": "our DFT code", "energy_above_hull_meV_per_atom": 63, "magnetic_order": "antiferromagnetic"}, "run_times": {"this_property": ["Our DFT code, r²SCAN+U single point with Bader charges (36 atoms, 96 k-points, spin-polarised): 2.2 min on 16 vCPUs (Intel Xeon)."]}}